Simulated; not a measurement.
{"formula": "KScCrCl6", "space_group": "C2/c", "property": "magnetic ground state among collinear orders", "method": {"name": "r²SCAN+U+rVV10 (U = 1 eV on Cr)", "program": "dft", "known_error": "On oxides and halides with a U in our tests, it told rightly whether a magnet has a net moment or is an antiferromagnet in 158 of 184, missed measured ordered moments by 0.3 μB on average, and gave an order to 10 of 11 that really have none. Its competing phases and elements may have used any of our builds. Put on one zero, their energies agreed within 0.13 meV per atom in nine of ten, but about one magnetic run in fifty ended in another state."}, "notes": ["The moments are spins alone, and a site's is that within a sphere whose radius is about 0.4 of its atom's shortest bond.", "In our tests on five chlorides and bromides, the gap in r²SCAN with a U was up to 1.5 eV too narrow.", "With a U, an order of the d orbitals can distort a crystal far more than it really does."], "caution": "Some of these results are doubtful; see the notes after them.", "structure": {"cell": {"a": 6.661, "b": 10.948, "c": 13.462, "beta": 92.56}, "sites": [["K", "4a", 0, 0, 0], ["Sc", "4e", 0, 0.3362, 0.25], ["Cr", "4e", 0, 0.6744, 0.25], ["Cl", "8f", 0.1251, 0.4869, 0.8569], ["Cl", "8f", 0.1711, 0.196, 0.3647], ["Cl", "8f", 0.1847, 0.1728, 0.8477]], "relaxed_in": "r²SCAN+U+rVV10 (U = 1 eV on Cr)", "starting_structure": "a calculated one from the Alexandria database"}, "values": {"magnetic_order": "ferromagnetic", "kind_of_order_is_decided_in_this_method": false, "net_moment_μB_per_formula_unit": 4.0, "magnetisation_T": 0.19, "site_moments_μB": {"Cr": 3.45}, "list_of_orders": [{"order": "parallel spins", "energy_meV_per_magnetic_atom": 0}, {"order": "spins opposed in none of the Cr–Cr pairs at 6.41 Å and half at 7.56 Å", "energy_meV_per_magnetic_atom": 0.0}, {"order": "spins opposed in none of the Cr–Cr pairs at 6.41 Å and all at 7.56 Å", "energy_meV_per_magnetic_atom": 0.0}, {"order": "spins opposed in half of the Cr–Cr pairs at 6.41 Å and half at 7.56 Å", "energy_meV_per_magnetic_atom": 0.1}, {"order": "spins opposed in all of the Cr–Cr pairs at 6.41 Å and none at 7.56 Å", "energy_meV_per_magnetic_atom": 0.7}]}, "ground_state": {"method": "r²SCAN+U+rVV10", "program": "dft", "energy_above_hull_meV_per_atom": 14}, "notes_on_the_results": {"notes": ["By their coarse meshes of k-points, the list's energies can be several meV off.", "The lowest orders that were compared lie within 1 meV per magnetic atom of each other, so in this method the crystal would order only below about 10 K, if at all, unless other pairs of spins couple more strongly.", "The crystal's relaxation began in space group P-31c with 18 atoms in the primitive cell, and didn't keep that symmetry.", "The magnetic order is undecided, since the lowest states are too close to rank with confidence. One of them has opposed spins and no net moment, and the values are for another.", "This is the lowest state found from nine collinear starts. The list's distances and energies, per Cr, are from rougher runs with fewer k-points, on the structure relaxed from parallel spins. The list leaves out further states, from +0.1 up.", "The electrons with a U may settle in several states, and this is the lowest that a search found in this cell. The orbitals with a U have less symmetry than the starting structure, and the atoms were free to follow. A run that starts from free atoms' orbitals, with high parallel spins, ends instead in a metal. That lies 25 meV per atom above the lowest state that a search of the orbitals finds, with both on a starting guess that a learned potential had relaxed and DFT hadn't."]}}